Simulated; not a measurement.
{"formula": "Pb4I7Br", "space_group": "P3m1", "property": "Bader charges", "method": {"name": "r²SCAN+rVV10, with Bader's analysis of the density", "program": "our DFT code", "known_error": "In our tests on over 100 crystals, our DFT code's and VASP's mean charges of an element differed by 0.01 e in the median, and by about 0.3 e at most, in perchlorates, where our DFT code's match a calculation with all the electrons."}, "notes": ["Sites are numbered by element in the order of the structure's list, and are given only where an element's atoms differ by 0.05 e or more.", "A Bader charge is not an oxidation state: in a salt it's usually smaller, and in an alloy it also counts how the atoms share the space.", "Our own script averages the atoms' charges, and gives any maximum of the density on a bond between two like atoms of a non-metal or metalloid to those atoms.", "The values leave out spin–orbit coupling.", "The remaining notes are on the crystal's structure and ground state.", "Without spin–orbit coupling, the gap in r²SCAN+rVV10 of a halide of Tl or Pb is typically about 10% too narrow.", "With spin–orbit coupling a gap in r²SCAN+rVV10 is usually too narrow, so it needn't be nearer the real one than the gap without."], "structure": {"cell": {"a": 4.547, "c": 27.752}, "sites": [["Pb", "1a", 0, 0, 0], ["Pb", "1a", 0, 0, 0.2548], ["Pb", "1b", "1/3", "2/3", 0.4895], ["Pb", "1b", "1/3", "2/3", 0.7447], ["I", "1a", 0, 0, 0.5578], ["I", "1a", 0, 0, 0.8127], ["I", "1b", "1/3", "2/3", 0.0681], ["I", "1b", "1/3", "2/3", 0.3227], ["I", "1c", "2/3", "1/3", 0.1866], ["I", "1c", "2/3", "1/3", 0.6766], ["I", "1c", "2/3", "1/3", 0.9319], ["Br", "1c", "2/3", "1/3", 0.4331]], "relaxed_in": "r²SCAN+rVV10", "starting_structure": "a calculated one from the Open Quantum Materials Database"}, "values": {"mean_charges_e": {"Pb": 1.02, "I": -0.5, "Br": -0.61}, "charges_of_unlike_sites_e": {"Pb1": 0.99, "Pb2": 0.99, "Pb3": 1.1, "Pb4": 0.99}, "mean_basin_volumes_Å3": {"Pb": 26.6, "I": 49.5, "Br": 39.9}}, "ground_state": {"method": "r²SCAN+rVV10", "program": "our DFT code", "energy_above_hull_meV_per_atom": 6, "magnetic_order": "none"}, "run_times": {"this_property": ["Our DFT code, r²SCAN+rVV10 single point with Bader charges (12 atoms, 144 k-points): 33 s on 16 vCPUs (Intel Xeon)."]}}